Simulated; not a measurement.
{"formula": "PbAl(OH)2F3", "space_group": "P-1", "property": "large polarons", "method": {"name": "r²SCAN+rVV10, by Fröhlich's model and Feynman's solution of it, from the band masses, the Born charges and the vibrations at Γ, with the response to a field in r²SCAN", "program": "dft", "known_error": "In our tests on six simple semiconductors and halides, the electrons' coupling lay within 20% of the value that follows from measurements in five (listed by Devreese, arXiv:cond-mat/0004497) and was half of it in CuCl (whose measured phonon we took from memory), and holes, edges of d or f bands and compounds of Pb, Bi or Po weren't tested."}, "notes": ["Spin–orbit coupling is left out. Where an edge is made of the levels of Pb, other than s levels, it can change that carrier's mass severalfold, and the other values change with the mass.", "Masses are in electron masses, at the polar phonons' energy from each band edge, and α is the Fröhlich coupling. The model leaves out short-range forces, which can trap a carrier whatever its α.", "Here k is in the reciprocal vectors of the cell that is given.", "The remaining notes are on the crystal's structure and ground state.", "The gap in r²SCAN+rVV10 is typically 20 to 30% too narrow, by our tests.", "With spin–orbit coupling a gap in r²SCAN+rVV10 is usually too narrow, so it needn't be nearer the real one than the gap without."], "caution": "Some of these results are doubtful; see the notes after them.", "structure": {"cell": {"a": 5.047, "b": 6.154, "c": 6.784, "alpha": 104.53, "beta": 90.45, "gamma": 107.56}, "sites": [["Pb", "2i", 0.2034, 0.3164, 0.1913], ["Al", "2i", 0.1622, 0.1884, 0.6726], ["O", "2i", 0.0975, 0.8573, 0.5501], ["O", "2i", 0.0996, 0.8962, 0.1417], ["H", "2i", 0.2668, 0.8116, 0.5286], ["H", "2i", 0.2735, 0.8576, 0.1434], ["F", "2i", 0.2016, 0.4966, 0.773], ["F", "2i", 0.4233, 0.2002, 0.8625], ["F", "2i", 0.4388, 0.259, 0.5071]], "relaxed_in": "r²SCAN+rVV10", "starting_structure": "a measured one from the Crystallography Open Database"}, "values": {"electron_frohlich_coupling": 4.68, "electron_polaron_binding_meV": 230, "electron_polaron_mass_m_e": 3.4, "hole_frohlich_coupling": 9.97, "hole_polaron_binding_meV": null, "hole_polaron_mass_m_e": null, "mean_longitudinal_polar_phonon_meV": 46}, "ground_state": {"method": "r²SCAN+rVV10", "program": "dft", "energy_above_hull_meV_per_atom": 0, "magnetic_order": "none"}, "notes_on_the_results": {"notes": ["ε∞ is 2.86 and ε₀ is 11.2, and 1/ε∞ − 1/ε₀, as a mean over directions, is 0.259. The longitudinal polar modes that screen most lie between 18 and 107 meV. One mean stands for them only roughly.", "Electrons, at the zone-boundary point k = (0.5, −0.5, 0): the conductivity mass is 0.92, and α uses ⟨√m⟩² = 0.96. Summed over the polar modes, α is 4.68, and with a mean phonon of 46 meV the length √(ħ/2mω) is 9.3 Å. The polaron is bound by 230 meV, and its mass is 3.4.", "Holes, at the zone-boundary point k = (0.5, 0, −0.5): the conductivity mass is 3.1, and α uses ⟨√m⟩² = 4.4. Summed over the polar modes, α is 9.97, and with a mean phonon of 46 meV the length √(ħ/2mω) is 4.4 Å. The polaron is bound by 615 meV, and its mass is 1300. With the band's anisotropy, the coupling is taken to add to the polaron's mass as α = 13.07 would in a round band. By direction and band, the masses run from about 1.4 to 17 or more, so one mass stands for them only roughly. The polaron's binding and mass count as no value, since so strongly coupled a carrier may well trap itself and hop, which a large polaron's model doesn't describe."]}, "run_times": {"this_property": ["r²SCAN+rVV10 finite-difference Γ-point phonons with their ground state (18 atoms, 60 k-points): 2.4 min on 16 vCPUs (AMD EPYC).", "r²SCAN DFPT permittivity and Born charges with their ground state (18 atoms, 60 k-points, further k-points of its own for the field's response): 13 s on 16 vCPUs (AMD EPYC).", "r²SCAN+rVV10 single point with band energies, 2 runs (18 atoms, 60 k-points, bands at 189 k-points): 10 to 16 s each on 16 vCPUs.", "Together these used 49 vCPU-minutes."]}}